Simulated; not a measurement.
{"formula": "AgHgInF6", "space_group": "P4_2nm", "property": "effective masses", "method": {"name": "r²SCAN without spin–orbit coupling or phonons, as the bare bands' conductivity masses, averaged over each edge's carriers at 300 K", "program": "The DFT code and BoltzTraP2 26.3.1"}, "notes": ["A carrier's mass is the harmonic mean over directions.", "The distance to the next band is the least at one k-point, among the states within 0.1 eV of the edge.", "Spin–orbit coupling on its heavy atoms can change the masses markedly.", "Spin–orbit coupling splits a degenerate valence top, and can make the holes' density-of-states mass lighter.", "Values are capped at 50 mₑ. A heavier mass is only rough, and the interpolation's noise can make it far too light.", "The remaining notes are on the crystal's structure and ground state.", "r²SCAN puts Cu's and Ag's filled d levels too high, so such a compound's gap is typically 1 to 2 eV too narrow, and can close."], "caution": "Some of these results are doubtful; see the notes after them.", "structure": {"cell": {"a": 5.212, "c": 10.636}, "sites": [["Ag", "2a", 0, 0, 0], ["Hg", "2a", 0, 0, 0.3319], ["In", "2a", 0, 0, 0.6655], ["F", "4c", 0.1805, 0.1805, 0.5135], ["F", "4c", 0.1936, 0.1936, 0.8092], ["F", "4c", 0.2185, 0.2185, 0.1741]], "relaxed_in": "r²SCAN", "starting_structure": "a calculated one from the Alexandria database"}, "values": {"electron_mass_mₑ": 0.47, "electron_masses_by_direction_mₑ": {"in the ab plane": 0.47, "along c": 0.45}, "electron_density_of_states_mass_mₑ": 0.46, "effective_density_of_conduction_states_at_300_K_per_cm3": 7.9e+18, "conduction_bottom_at": "Γ", "distance_to_the_next_conduction_band_eV": 1.32, "hole_mass_mₑ": 5.0, "hole_masses_by_direction_mₑ": {"in the ab plane": 3.3, "along c": "over 50"}, "hole_density_of_states_mass_mₑ": 20, "effective_density_of_valence_states_at_300_K_per_cm3": 2.3e+21, "valence_top_at": "R", "distance_to_the_next_valence_band_eV": 0.0}, "ground_state": {"method": "r²SCAN", "program": "dft", "energy_above_hull_meV_per_atom": 36, "magnetic_order": "none"}, "notes_on_the_results": {"notes": ["Holes, whose edge lies at R: 3.34 mₑ in the ab plane and 650 along c, with a harmonic mean of 5.00. Their density-of-states mass, with all bands and valleys, is 20.5 mₑ. Two bands meet at the edge, to within 5 meV.", "The gap of these bands, 0.65 eV, is well under HSE06's with spin–orbit coupling, 2.04, so their edges may be other states than the real ones, or have other shapes."], "on_the_method": {"known_error": "We have no test on bands as narrow as its holes', whose masses depend strongly on the functional, and whose real carriers often hop as small polarons."}}, "run_times": {"this_property": ["r²SCAN single point with band energies, 3 runs (18 atoms, 72 k-points): from 27 s (bands at 1 k-point) to 48 s (bands at 30 k-points) on 4 vCPUs (Intel Xeon), summing to 1.7 min.", "r²SCAN single point with band energies, 4 runs (18 atoms, 72 k-points): from 24 s (bands at 320 k-points) to 49 s (bands at 246 k-points) on 16 vCPUs, summing to 2.3 min.", "BoltzTraP2, band interpolation and Boltzmann transport (18 atoms, 5 bands, 409 irreducible k-points): 14 s on 4 vCPUs (AMD EPYC).", "Together these used 44 vCPU-minutes."]}}